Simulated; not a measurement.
{"property": "core-level binding energies and their shifts (XPS)", "surface": "hydroxylated anatase TiO₂(001), with 4.7 terminal OH per nm²", "species": "What this step leaves on the surface.", "step": "Later ligand exchange, on hydroxylated anatase TiO₂(001), with 4.7 terminal OH per nm²: first TiI₄ binds at O–H and loses I as HI; and in this step the grafted group loses I as HI to another O–H", "equation": "O–H* + O–TiI₃* → (O)₂TiI₂* + HI", "notation": "A star marks what is bound to the surface. The atoms before a grafted atom count the surface's hydrogens that its ligands have taken, and it may be bonded to more.", "molecules": ["TiI₄, titanium tetraiodide", "HI, hydrogen iodide"], "structure_from": "r²SCAN+rVV10 in our DFT code relaxed it, after a search with a learned potential. In that functional the step's energy is +0.43 eV, where a negative one is downhill. That doesn't show that the step occurs, and the product may have lower forms.", "series": ["Core levels after a step on several surfaces: first TiI₄ binds at X–H and loses I as HI; and in this step the grafted group loses I as HI to another X–H, changing the surface", "Core levels after a step on hydroxylated anatase TiO₂(001), with 4.7 terminal OH per nm²: first TiL₄ binds at O–H and loses L as HL; and in this step the grafted group loses L as HL to another O–H, changing the ligand L", "Core levels after a step on hydroxylated anatase TiO₂(001), with 4.7 terminal OH per nm²: TiI₄ loses one I after another, the first as it arrives from the gas, changing the number of ligands already lost"], "slab": "The slab was cut from the bulk crystal, with 4 trilayers, of which the lowest 2 are held. Split water has opened every third row of its Ti–O–Ti bridges, at places that were sought with the learned potential PET-MAD and ranked in r²SCAN+rVV10. Its back has the same ending, which is held too. Here its cell has 78 O, 37 Ti, 10 H and 2 I in all, on 1.28 nm², which makes 0.78 of the added species per nm². The spacing of the opened rows is this cell's, and the slab leaves out the real clean face's reconstruction. One OH in six gives no hydrogen bond.", "definition": "A binding energy is the energy that takes one electron out of that atom's core shell, with the other electrons relaxed and the nuclei held, as in the main line of an X-ray photoelectron spectrum (XPS). It counts from the clean face's vacuum level, with the substrate's own lines held where they are on the clean face, as spectra are aligned in practice. A measured spectrum counts from the sample's Fermi level, and so lies several eV lower, so it's the distances between the lines here, the substrate's included, that compare with one. A shift is this line less the other, so that a positive one is a higher binding energy. Its initial-state part is the change in the depth of the shell's Kohn–Sham level without a hole, and its final-state part is the rest, which is negative where the hole is better screened. Satellites, multiplets and vibrations are left out.", "method": "Plane-wave PAW DFT in VASP 6.6.1, in r²SCAN, HSE06 and PBEsol, all on that one structure, with a cutoff of 450 eV, real-space projectors, Gaussian smearing of 0.05 eV, a shifted 2×2 mesh, and the Coulomb kernel cut off across the vacuum. The PAW files are O, Ti_sv, H and I. Each energy is the difference of two self-consistent total energies, with and without the hole (ΔSCF). The hole is spherical and has no spin, and the rest of the core is frozen. The runs have no spin. The electron leaves the slab. Our own classical correction turns the thin slab, with a hole in every cell, into a thick solid with one hole. It treats the hole as a charge in a layered dielectric (after Komsa and Pasquarello, Phys. Rev. Lett. 110, 095505, 2013), whose permittivity is the slab's own answer to a field in r²SCAN. With a hole the bands' fillings are held, with few or no empty bands, so VASP's warnings of too few bands and of their order are expected. The energy is minimised until a step gains under 3 meV, or for at most 16 steps (twice, if those still gain over 30), in PBEsol from the ground state's orbitals, and then in each other functional from the last one's. That aims at the state which grows out of the ground state, though where the hole pulls an empty level down, electrons can drift into it. HSE06 took one point of that mesh, plus r²SCAN's change from there to the whole mesh. Charges are Bader's, from critic2, and count the hole's own. They're only a rough guide to a shift, since a hole makes its atom's basin swell, and the border between two atoms of one element moves easily. So a species' gain of Bader electrons overstates what the hole draws from the slab, most of all where its atom is bonded to the surface. A bond here is a distance within about 0.4 Å of the sum of two covalent radii.", "scale": "The calculation gives only differences, so each functional is made to match one measured line of each element, which no shift depends on: Ti 2p3/2 at 453.8 eV from the Fermi level in titanium (as given by the X-Ray Data Booklet), with HSE06 made to match r²SCAN on TiCl4 gas instead; I 3d5/2 at 627.56 eV in HI gas (as given by Beach, 1985); O 1s at 539.9 eV in H2O gas (as given by Ozaki et al., 2016). ", "known_errors": "Our lab check was on OH, water and small molecules on oxides, half of them on TiO₂. r²SCAN missed 14 measured shifts between two lines of one element in one sample by 0.30 eV on average, or 11% of their mean size (HSE06 by 0.31 eV and PBEsol by 0.29 eV), and by 1.1 at most, and had the right sign in 14 of the 14 of 0.2 eV or more. It missed 4 distances between lines of unlike elements by 0.34 eV on average, or 0.16% (HSE06 by 0.26 eV and PBEsol by 0.53 eV), and by 0.5 at most. That met our own marks. It had no case like this one, with such a species on this sort of substrate, so these values' errors may be larger. A transition metal's own line in a compound is less sure: r²SCAN missed 6 measured shifts of Ti, Cr, Fe and Co between gases by 0.45 eV on average, or 18% (HSE06 by 0.30 eV). The scale of Ti is set in a metallic crystal, and carries over to other materials less well. On such scales r²SCAN's binding energies of gases were off from measurements by -0.1 to +0.1 eV for Sn, -1.2 to -0.3 eV for Ti, -1.1 to -0.3 eV for Cr, +0.3 to +0.4 eV for Fe and +0.2 to +0.9 eV for Co (at most 0.3%), and no other element was tested. A distance between such a line and another element's has that error too, and shifts between like compounds should be surer. On the molecules by which we chose the PAW files, r²SCAN's shifts differed on average from those of all-electron PySCF, whose whole core relaxes, by 0.09 eV for Ti (3%; 3 molecules; 0.10 eV in the final-state part alone), 0.05 eV for I (1%; 3 molecules; 0.32 eV in the final-state part alone) and 0.03 eV for O (2%; 8 molecules; 0.05 eV in the final-state part alone). In tests on a few insulators and semiconductors, a line moved by 0.03 eV on average and 0.16 at most with the holes twice as far apart, at the same coverage (21 holes, in PBEsol); by 0.03 eV on average and 0.10 at most with a thicker slab (9 holes, in PBEsol); by 0.01 eV on average and 0.08 at most with a finer k-mesh (15 holes, in PBEsol); by 0.03 eV on average and 0.13 at most with a cutoff of 600 eV and exact projectors (9 holes, in r²SCAN). Between our thin slabs of one compound, the distance of the substrate's own lines from each other varies by up to about 0.4 eV (0.7 in SrTiO₃). No shift of a surface species from a free molecule was checked against measurements, and such a one also has the error of the face's vacuum level. The lines are for this coverage, and include the field of the species in the other cells. In three PBEsol tests outside metals, a quarter of the coverage moved a line by 0.14 to 0.37 eV, or 14 to 27% of the species' change to the vacuum level. A line also depends on its structure: bonds 0.02 Å shorter moved one molecule's Hf 4f by 0.22 eV.", "substrate": {"about": "Its own lines are of a hole on one atom near the clean slab's middle, which is only 5 Å under its outermost atoms, moved by their initial-state shifts to the mean of that element's atoms there.", "binding_energy_eV": {"Ti 2p3/2": {"r²SCAN": 463.5, "HSE06": 463.84, "PBEsol": 463.03}, "O 1s": {"r²SCAN": 535.65, "HSE06": 535.76, "PBEsol": 535.69}}, "standard_deviation_of_those_atoms'_levels_in_r²SCAN_eV": {"Ti": 0.06, "O": 0.12}, "electronic_permittivity_in_the_slab's_middle_in_r²SCAN": 5.6, "change_of_the_vacuum_level_from_the_clean_face's_in_r²SCAN_eV": 0.16}, "lines": [{"line": "Ti 2p3/2", "atom": "Ti1", "which_is": "Ti in I2Ti, bonded to 2 I, and to 2 O of the surface", "atoms_like_it_with_itself": 1, "bond_lengths_ang": {"I": [2.6, 2.6], "surface O": [1.76, 1.76]}, "height_over_the_clean_face's_outermost_heavy_atom_ang": 1.1, "binding_energy_eV": {"r²SCAN": 462.53, "HSE06": 462.6, "PBEsol": 462.17}, "shifts": [{"from": "the substrate's own line", "eV": {"r²SCAN": -0.97, "HSE06": -1.24, "PBEsol": -0.86}, "initial-state_part_in_r²SCAN_eV": -0.94, "final-state_part_in_r²SCAN_eV": -0.03}, {"from": "free TiI4's Ti bonded to 4 I", "eV": {"r²SCAN": -0.61, "HSE06": -0.48, "PBEsol": -0.65}, "initial-state_part_in_r²SCAN_eV": -0.12, "final-state_part_in_r²SCAN_eV": -0.49}], "in_r²SCAN": {"bader_charge_without_and_with_the_hole_e": [1.98, 1.7], "species'_gain_of_bader_electrons_with_the_hole": 0.57, "correction_for_the_hole's_images_already_included_eV": 2.84}}, {"line": "I 3d5/2", "atom": "I2", "which_is": "I in I2Ti, bonded to Ti", "atoms_like_it_with_itself": 2, "bond_lengths_ang": {"Ti": [2.6]}, "hydrogen_bonds": ["accepted from O, 2.71 Å from the H"], "height_over_the_clean_face's_outermost_heavy_atom_ang": 2.7, "binding_energy_eV": {"r²SCAN": 625.05, "HSE06": 625.13, "PBEsol": 625.09}, "shifts": [{"from": "free TiI4's I bonded to Ti", "eV": {"r²SCAN": -1.1, "HSE06": -1.07, "PBEsol": -1.08}, "initial-state_part_in_r²SCAN_eV": -0.31, "final-state_part_in_r²SCAN_eV": -0.79}], "in_r²SCAN": {"bader_charge_without_and_with_the_hole_e": [-0.47, 0.16], "species'_gain_of_bader_electrons_with_the_hole": 0.26, "correction_for_the_hole's_images_already_included_eV": 2.95}}, {"line": "O 1s", "atom": "O3", "which_is": "surface O bonded to Ti, and to Ti of the species", "atoms_like_it_with_itself": 2, "bond_lengths_ang": {"Ti": [1.83], "species Ti": [1.76]}, "height_over_the_clean_face's_outermost_heavy_atom_ang": 0.0, "binding_energy_eV": {"r²SCAN": 535.96, "HSE06": 536.0, "PBEsol": 536.0}, "shifts": [{"from": "the substrate's own line", "eV": {"r²SCAN": 0.3, "HSE06": 0.25, "PBEsol": 0.32}, "initial-state_part_in_r²SCAN_eV": 0.1, "final-state_part_in_r²SCAN_eV": 0.2}], "in_r²SCAN": {"bader_charge_without_and_with_the_hole_e": [-1.08, -0.69], "range_of_the_like_atoms'_initial-state_shifts_from_this_one_eV": [0.0, 0.06], "correction_for_the_hole's_images_already_included_eV": 2.69}}], "agreement_of_the_functionals": {"shifts_whose_sign_they_agree_on": 4, "shifts_whose_sign_they_disagree_on": 0, "their_mean_span": "0.16 eV, or 22% of the shifts' mean size"}, "clean_face's_top_atoms'_binding_energies_in_r²SCAN_eV": ["O bonded to H and Ti, 0.1 Å deep: 536.17", "O bonded to H and Ti, 0.1 Å deep: 536.97", "Ti bonded to 5 O, 1.7 Å deep: 463.21", "O bonded to 2 Ti, 0.9 Å deep: 535.73", "O bonded to 3 Ti, 1.9 Å deep: 535.79", "O bonded to 3 Ti, 3.5 Å deep: 535.63"], "structure": {"about": "In Å, with z along the outward normal. The atoms with lines are numbered, and the rest of the species and the slab's nearest atoms follow.", "cell_ang": [[11.325, 0.0, 0.0], [0.0, 11.325, 0.0], [0.0, 0.0, 24.0]], "atoms": ["Ti1 0.00 0.00 0.00", "I2 2.07 0.02 1.57", "O3 0.00 -1.36 -1.12", "I -2.06 0.02 1.58", "O 0.00 1.40 -1.06", "Ti 0.00 -2.34 -2.66", "H -3.33 1.49 -0.33", "H 3.33 1.48 -0.33", "O 0.00 -4.02 -2.08", "O -1.87 -2.12 -3.12", "O 1.87 -2.12 -3.12", "H 3.90 -0.27 -1.18", "H -3.89 -0.26 -1.18", "O 3.83 1.29 -1.14", "O -3.82 1.30 -1.14", "Ti 0.00 2.33 -2.64", "O 0.00 -1.89 -4.64"]}, "run_times": ["the ground state of a slab in VASP, in PBEsol and then r²SCAN, with its answer to a field (127 atoms): 1,404 s on 16 vCPUs (AMD EPYC).", "the ground state of a slab in VASP, in PBEsol and then r²SCAN and then HSE06 (127 atoms): 3,776 s on 16 vCPUs (Intel Xeon).", "a core hole of a slab in VASP, in PBEsol and then r²SCAN, 3 runs (127 atoms): 821 to 1,070 s each on 16 vCPUs (AMD EPYC).", "a core hole of a slab in VASP, in PBEsol and then r²SCAN and then HSE06, 3 runs (127 atoms): 2,053 to 3,195 s each on 16 vCPUs (AMD EPYC, Intel Xeon)."]}